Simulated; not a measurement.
{"formula": "Ca2CrTaO6", "space_group": "P2_1/c", "property": "lattice thermal conductivity", "of": {"temperature_K": 300}, "method": {"name": "the phonons' Boltzmann equation with three-phonon, four-phonon and isotope scattering but none by spins, and wave-like tunnelling between branches, on forces from r²SCAN+U", "program": "The DFT code, phono3py 4.13 and FourPhonon 1.3, with our own scripts for the force constants", "known_error": "In our test of r²SCAN near 300 K on 44 crystals that are bonded in three dimensions, it lay typically 13% above single crystals' measured values and 50% above polycrystals', and one in ten was off by a factor of 2. None of those was a metal or a magnet, or held hydrogen."}, "notes": ["The crystal is taken as perfectly ordered, and any mixing of its elements on one kind of site, as in a solid solution, would usually lower the conductivity, and greatly if their masses differ widely.", "The conductivity is a mean over directions, for the perfect lattice as it is at 0 K, whether or not that survives to this temperature.", "The force constants were fitted to the forces in 70 randomly displaced supercells, with Born charges found by perturbation theory with PBEsol+U, on the crystal as relaxed in that, with a U of 2.8 eV on Cr.", "The forces are those of the antiferromagnetic state that was calculated, at 0 K. Heat that the spins carry is left out, and so is their scattering of phonons. That scattering would lower the lattice's part, above all where the spins are disordered. In our test at 300 K, MnF₂, MnO and MnTe, and NiO and Fe₂O₃ with a U, came out at 0.7 to 1.4 times their measured conductivities, but Cr₂O₃ at 3.4 times.", "The strongest bonds set the cubic forces' share, which says little of a loosely held atom.", "The carriers' medians are weighted by the heat that each mode carries, and that of the free path needn't be the product of the other two. These medians follow whichever modes still carry the heat, so more scattering can raise them.", "Branches are counted from the lowest at each wavevector.", "The phonons' mesh has 315 wavevectors, and a listed mode's share of the heat is that of all its equivalent wavevectors together. The modes nearest Γ also stand for the longer waves that the mesh misses, so their shares, and those of the lowest frequencies, depend on the mesh.", "Tunnelling between branches is in the conductivity, and is left out of the shares of the heat and of the medians.", "The heat capacity and the diffusivity too are the vibrations' alone.", "Wavevectors q are in the reciprocal axes of the conventional cell.", "The values leave out spin–orbit coupling.", "The remaining notes are on the crystal's structure and ground state.", "In our tests on oxides, the gap in r²SCAN with a U missed measured ones by 0.5 eV on average, and was about as often too wide as too narrow.", "r²SCAN+U can choose the wrong magnetic order, or give one to a crystal that really has none."], "caution": "The crystal's structure or ground state is in some doubt; see the notes after the results.", "structure": {"cell": {"a": 5.406, "b": 5.517, "c": 9.393, "beta": 124.93}, "sites": [["Ca", "4e", 0.2383, 0.0454, 0.7486], ["Cr", "2a", 0, 0, 0], ["Ta", "2d", 0.5, 0, 0.5], ["O", "4e", 0.1639, 0.2067, 0.4574], ["O", "4e", 0.2495, 0.7088, 0.455], ["O", "4e", 0.3343, 0.0235, 0.2503]], "relaxed_in": "r²SCAN+U (U = 1 eV on Cr)", "starting_structure": "a calculated one from the Materials Project"}, "values": {"conductivity_W_per_m_K": 6.9, "conductivity_by_axis_W_per_m_K": {"a": 6.9, "b": 6.4, "c": 7.0}, "principal_conductivities_W_per_m_K": [6.4, 6.8, 7.6], "isotopically_pure_conductivity_W_per_m_K": 7.0, "conductivity_in_100_nm_grains_W_per_m_K": 4.5, "conductivity_by_axis_within_one_100_nm_grain_W_per_m_K": {"a": 4.5, "b": 4.3, "c": 4.5}, "frequency_below_which_heat_is_carried_in_100_nm_grains_cm-1": {"50%": 88, "90%": 281}, "percent_of_heat_by_the_lowest_three_branches_in_100_nm_grains": 62, "lattice_thermal_diffusivity_mm2_per_s": 2.5, "isochoric_heat_capacity_MJ_per_m3_K": 2.79, "heat_carriers": {"median_free_path_nm": 51, "median_speed_km_per_s": 3.6, "median_lifetime_ps": 11, "percent_of_heat_capacity_that_carries_half_the_heat": 0.52}, "frequency_below_which_heat_is_carried_cm-1": {"50%": 72, "90%": 210}, "percent_of_heat_by_frequency_cm-1": {"0 to 50": 22, "50 to 100": 50, "100 to 150": 12, "150 to 200": 5, "200 to 250": 3, "250 to 300": 2, "300 to 350": 2, "over 350": 4}, "percent_of_heat_by_branch": {"1": 27, "2": 23, "3": 24, "4": 3, "5": 5, "6": 2, "7 to 60": 16}, "modes_that_carry_the_most_heat": [{"branch": 3, "at": "q = (1/9, 0, 0)", "equivalent_wavevectors": 2, "frequency_cm-1": 60, "speed_km_per_s": 6.8, "lifetime_ps": 25, "percent_of_heat": 3.6}, {"branch": 3, "at": "q = (1/9, 0, −1/5)", "equivalent_wavevectors": 2, "frequency_cm-1": 56, "speed_km_per_s": 6.8, "lifetime_ps": 24, "percent_of_heat": 3.3}, {"branch": 3, "at": "q = (0, 1/7, 1/5)", "equivalent_wavevectors": 4, "frequency_cm-1": 88, "speed_km_per_s": 6.5, "lifetime_ps": 13, "percent_of_heat": 3.1}, {"branch": 3, "at": "q = (0, 1/7, 0)", "equivalent_wavevectors": 2, "frequency_cm-1": 62, "speed_km_per_s": 6.8, "lifetime_ps": 18, "percent_of_heat": 3.0}, {"branch": 3, "at": "q = (0, 0, 1/5)", "equivalent_wavevectors": 2, "frequency_cm-1": 66, "speed_km_per_s": 7.2, "lifetime_ps": 18, "percent_of_heat": 3.0}, {"branch": 3, "at": "q = (1/9, 1/7, 0)", "equivalent_wavevectors": 4, "frequency_cm-1": 87, "speed_km_per_s": 6.5, "lifetime_ps": 11, "percent_of_heat": 2.7}, {"branch": 1, "at": "q = (0, 0, 1/5)", "equivalent_wavevectors": 2, "frequency_cm-1": 35, "speed_km_per_s": 3.9, "lifetime_ps": 51, "percent_of_heat": 2.4}, {"branch": 3, "at": "q = (1/9, 1/7, −1/5)", "equivalent_wavevectors": 4, "frequency_cm-1": 85, "speed_km_per_s": 6.4, "lifetime_ps": 10, "percent_of_heat": 2.4}], "heat_capacity_weighted_anharmonic_linewidth_percent_of_frequency": 1.6, "cubic_forces_at_classical_thermal_displacements_percent_of_harmonic": 14, "four_phonon_percent_of_heat_carrying_phonons_scattering": 6, "tunnelling_percent_of_conductivity": 7}, "ground_state": {"method": "r²SCAN+U", "program": "dft", "energy_above_hull_meV_per_atom": 0, "magnetic_order": "antiferromagnetic"}, "notes_on_the_results": {"notes": ["The direction of the lowest principal value lies along b.", "The conductivity would be 7% higher without four-phonon scattering, and unchanged in the relaxation-time approximation.", "Our own correction for the longest sound waves, which phono3py's mesh samples poorly, gives 18% of the conductivity.", "The grains' walls are taken to scatter every phonon. The conductivity in grains includes 0.49 W/(m K) of tunnelling, which was calculated again with the walls' scattering added to the modes' widths. The values by axis within one grain include tunnelling.", "Tunnelling isn't calculated again for the mean values without four-phonon scattering and with one isotope of each element, but is held at 0.48 W/(m K).", "By the fitted force constants, the lowest optical mode at Γ is 101 cm⁻¹, moving the atoms mostly along a, with 66% of its kinetic energy on Ta, 16% on Ca and 13% on O; and the lowest mode of the waves that double the cell, at q = (0, 0, 1/2), is 77 cm⁻¹, moving the atoms mostly along a, with 54% of its kinetic energy on Ta, 19% on O and 17% on Ca. A mode can be low because its atoms are heavy, so these shares needn't show which atom is held most loosely.", "A separate calculation of its harmonic spectrum, by frozen waves, found no imaginary mode at its own wavevectors.", "The remaining notes are on the crystal's structure and ground state.", "Learned potentials relaxed some other structures of this formula and put them higher, and DFT didn't calculate them, so one may still be lower."]}, "run_times": {"this_property": ["Drawing of randomly displaced supercells: 2 s on 4 vCPUs (AMD EPYC).", "r²SCAN+U single point, 74 runs (spin-polarised): from 12 s (60 atoms, 6 k-points) to 45 s (100 atoms, 2×2×2 k-mesh) on 16 vCPUs (AMD EPYC), summing to 31 min.", "PBEsol+U single point (20 atoms, 36 k-points, spin-polarised): 14 s on 4 vCPUs (AMD EPYC).", "PBEsol+U single point (20 atoms, 200 k-points, spin-polarised): 23 s on 16 vCPUs (AMD EPYC).", "PBEsol+U relaxation (20 atoms, 36 k-points, spin-polarised, 5 steps): 15 s on 16 vCPUs (AMD EPYC).", "PBEsol+U single point with band energies, 3 runs (20 atoms, 200 k-points, spin-polarised): from 17 s (bands at 51 k-points) to 49 s (bands at 153 k-points) on 16 vCPUs (AMD EPYC), summing to 86 s.", "PBEsol+U DFPT permittivity and Born charges with their ground state (20 atoms, 72 k-points, further k-points of its own for the field's response, spin-polarised): 1.9 min on 16 vCPUs (AMD EPYC).", "phono3py and FourPhonon, phonon Boltzmann transport with three-phonon scattering and randomly sampled four-phonon processes, after a fit of force constants to given forces (20 atoms, 315 three-phonon q-points): 5.0 min on 16 vCPUs (AMD EPYC).", "Together these used 11 vCPU-hours."]}}